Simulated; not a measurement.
{"formula": "YScO3", "space_group": "Pnma", "property": "barrier to an ion's migration", "of": {"ion": "Y", "charge": 3, "mechanism": "vacancy", "path": "the easiest"}, "method": {"name": "HSE06 in a supercell, on paths from nudged elastic bands in the learned potential PET-MAD", "program": "The DFT code, with UPET 0.3.1 and ASE 3.30 for the paths", "known_error": "In our tests on 21 barriers of charged defects in insulators, nearly all of them vacancies, HSE06 missed the measured one by 0.16 eV on average and was too low in 17, where r²SCAN missed by 0.13 eV; none of those had a charge of over 2, for which supercells err more; the highest of those barriers is about 2.7 eV."}, "notes": ["The barrier is the least energy, above the lowest form of one isolated vacancy, at which the hops that were found join into an endless path. The energy to make the vacancy, its binding to other defects, and zero-point motion are left out.", "The supercell has 80 atoms and repeats every 10.8 Å, with the crystal's lattice held. The vacancy is made by removing Y³⁺, against a uniform background charge, so no polaron goes with it. A real vacancy may take a lower charge than that. The lattice is r²SCAN's, and HSE06's own could give another barrier. The potential has no notion of charge, so its own energies may be those of another charge.", "The potential's own values and the size corrections come from structures that the learned potential PET-MAD relaxed and DFT didn't. The potential was trained on r²SCAN, and has no notion of charge.", "Each energy has its own size correction, for the strain between the defect and its periodic copies, which the potential finds in a cell of 320 atoms. By a sum over point charges, the charge's interaction with its copies makes the barrier too high by about 1.7 eV divided by the static permittivity, which wasn't calculated.", "HSE06 samples the supercell's whole zone with one special k-point.", "Fixed settings of the search for hops, unless a run says otherwise: BFGS relaxes the defect's forms to 0.015 eV/Å or for 150 steps, whichever comes first. A band starts with 5 to 9 images between its ends, and has springs of 1 eV/Å² and the improved tangent. FIRE moves it to 0.3 eV/Å or for 25 steps, and then, with its top image climbing and looser limits for the others, to 0.04 eV/Å or for 80 steps. A band that passes a resting place is split there. A top image that hasn't settled is then moved on its own, by BFGS. A hop is given up if its ends relax to other places, if over 0.12 eV/Å is left on its top image, or if an atom jumps over 2.2 Å between images. In a larger cell BFGS relaxes each form and saddle to 0.01 eV/Å or for 110 steps, with a saddle kept from moving along its band. Any band still running 120 minutes into the search is stopped, and so is any relaxation at 180 minutes.", "Fixed settings of DFT's correction of a hop: it takes up to 10 quasi-Newton steps, which start from the potential's force constants and move no atom over 0.2 Å. They end once the next is predicted to change the energy by under 0.02 eV, or 0.06 after the last that is allowed, and that change is added. A saddle whose first forces reach 0.15 eV/Å (rms) is also tested by a step off it, if any step is left. HSE06 takes its own such steps after the semilocal functional's, from that one's geometry and force constants wherever it has settled the cell.", "The remaining notes are on the crystal's structure and ground state.", "The gap in r²SCAN is typically 20 to 30% too narrow, by our tests."], "caution": "Some of these results are doubtful; see the notes after them.", "values": {"barrier_eV": 3.21, "path_crosses_the_crystal": "along a", "hops_calculated_in_DFT": [{"between": "two Y sites", "length_Å": 4.09, "direction": "along ⟨101⟩", "saddle_above_the_lowest_form_eV": 3.21}, {"between": "two Y sites", "length_Å": 4.03, "saddle_above_the_lowest_form_eV": 3.4}, {"between": "two Y sites", "length_Å": 3.79, "direction": "along ⟨101⟩", "saddle_above_the_lowest_form_eV": 3.62}], "neighbours_of_the_moving_ion": {"at_the_limiting_saddle": "4 O at 2.07 to 2.30 Å, 2 more O at 2.92 Å and 4 Sc at 2.98 to 3.10 Å", "nearest_other_atom_there": "O at 3.50 Å", "nearest_O_there_had_they_not_moved": "1.54 to 2.53 Å", "nearest_O_when_it_is_on_its_lattice_site": "6 at 2.22 to 2.54 Å"}, "size_correction_in_the_barrier_eV": 0.02, "by_the_learned_potential_alone": {"barrier_eV": 3.2, "energies_along_the_limiting_hop_without_size_correction_eV": [0.02, 0.23, 1.38, 3.19, 2.06, 1.4, 1.06, 0.4, 0.01], "limiting_hop_bows_by_Å": 0.6}}, "structure": {"cell": {"a": 5.712, "b": 7.911, "c": 5.421}, "sites": [["Y", "4c", 0.0631, 0.25, 0.4803], ["Sc", "4a", 0, 0, 0], ["O", "4c", 0.4433, 0.25, 0.6292], ["O", "8d", 0.1939, 0.5677, 0.691]], "relaxed_in": "r²SCAN", "starting_structure": "a calculated one from the Materials Project"}, "ground_state": {"method": "r²SCAN", "program": "dft", "energy_above_hull_meV_per_atom": 15, "magnetic_order": "none"}, "notes_on_the_results": {"notes": ["For comparison, r²SCAN by the DFT code puts the limiting saddle 3.27 eV above the same form of the vacancy, with the same correction for the cell's size, where HSE06 has 3.21.", "On the vacancy and the saddle as r²SCAN had relaxed them, HSE06 found forces of 0.05 and 0.07 eV/Å (rms), so small that the gain from relaxing was only estimated.", "HSE06's barrier was sought only for the easiest path. In the semilocal functional, the easiest path takes 3.27 eV, and joining hops into one network in all three directions takes 3.48 eV, by a calculation that rests partly on structures which only the potential relaxed.", "The potential's own barrier is rough, as any over 3 eV is, since a potential learns few cells that are so squeezed.", "In the supercell the potential has 3.19 eV for the saddle that limits its own easiest path, and on the same structures, with no atom moved, a second potential, PET-OMat, has 3.19 eV.", "The search follows a limited number of forms and hops, and can miss a lower path. Of 6 candidate hops, 3 were followed to a saddle."]}, "run_times": {"this_property": ["HSE06 single point, 7 runs: from 14 s (20 atoms, 18 k-points) to 50 s (79 atoms, 1 k-point, charged cell) on 16 vCPUs (AMD EPYC), summing to 4.7 min.", "r²SCAN single point, 9 runs: from 10 s (20 atoms, 18 k-points) to 28 s (79 atoms, 1 k-point, charged cell) on 4 vCPUs, summing to 3.0 min.", "The learned potential PET-MAD, relaxations and nudged elastic bands for a vacancy's hops (79 atoms, at least 3 paths, minima and saddles relaxed again with 319 atoms): 5.7 min on 16 vCPUs (Intel Xeon).", "The learned potential PET-MAD, finite-difference Hessian to precondition DFT's steps, 4 runs (79 atoms): 70 to 86 s each on 4 vCPUs (AMD EPYC), summing to 5.3 min.", "Together these used 3.3 vCPU-hours."]}}